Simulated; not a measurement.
{"formula": "WMo2Br12", "space_group": "P-31m", "property": "effective masses", "method": {"name": "r²SCAN+U+rVV10 without spin–orbit coupling or phonons, as the bare bands' conductivity masses, averaged over each edge's carriers at 300 K", "program": "The DFT code and BoltzTraP2 26.3.1"}, "notes": ["A carrier's mass is the harmonic mean over directions.", "The distance to the next band is the least at one k-point, among the states within 0.1 eV of the edge.", "Spin–orbit coupling on its heavy atoms can change the masses markedly.", "The moments are held in their order, which a real crystal may have lost at 300 K. Another order, even of nearly the same energy, can halve or double a heavy mass.", "Values are capped at 50 mₑ. A heavier mass is only rough, and the interpolation's noise can make it far too light.", "These masses can depend strongly on the U, and with the same U two codes differed by a quarter in one of our tests. Real carriers in such a crystal may hop as small polarons, which are left out.", "Coordinates of k are in the reciprocal axes of the conventional cell.", "The remaining notes are on the crystal's structure and ground state.", "r²SCAN+U+rVV10 can choose the wrong magnetic order, or give one to a crystal that really has none."], "caution": "Some of these results are doubtful; see the notes after them.", "structure": {"cell": {"a": 6.486, "c": 12.058}, "sites": [["W", "1a", 0, 0, 0], ["Mo", "2d", "1/3", "2/3", 0.5], ["Br", "6k", 0.3104, 0, 0.1174], ["Br", "6k", 0.342, 0, 0.6262]], "relaxed_in": "r²SCAN+U+rVV10 (U = 3 eV on W and 2.7 eV on Mo)", "starting_structure": "a calculated one, made by putting other elements into a structure from the Materials Project or the Crystallography Open Database and relaxing it with the learned potential PET-OMat"}, "values": {"electron_mass_mₑ": 1.5, "electron_masses_by_direction_mₑ": {"in the ab plane": 0.98, "along c": "over 50"}, "electron_density_of_states_mass_mₑ": 4.1, "effective_density_of_conduction_states_at_300_K_per_cm3": 2.1e+20, "conduction_bottom_at": "M", "distance_to_the_next_conduction_band_of_its_spin_eV": 0.27, "hole_mass_mₑ": 4.0, "hole_masses_by_direction_mₑ": {"in the ab plane": 4.7, "along c": 3.0}, "hole_density_of_states_mass_mₑ": 9.3, "effective_density_of_valence_states_at_300_K_per_cm3": 7.1e+20, "valence_top_at": "near k = (0.38, −0.19, 0.28)", "distance_to_the_next_valence_band_of_its_spin_eV": 0.01}, "ground_state": {"method": "r²SCAN+U+rVV10", "program": "dft", "energy_above_hull_meV_per_atom": 2, "magnetic_order": "antiferromagnetic"}, "notes_on_the_results": {"notes": ["Electrons, whose edge lies at M: 0.98 mₑ in the ab plane and 77 along c, with a harmonic mean of 1.46. Their density-of-states mass, with all bands and valleys, is 4.09 mₑ. At the edge's own wavevector, the next band of its spin lies 0.46 eV higher. Among the states within 0.1 eV of the edge, that vertical distance falls to about 0.27 eV.", "HSE06 puts the valence top at M, so the holes' masses may differ from these.", "The remaining notes are on the crystal's structure and ground state.", "A U works against bonds between atoms of Mo or W, and favours moments in their place. In this crystal, atoms of Mo or W have moments, and their polyhedra share edges or faces. Not all such neighbours really bond. But if these do, their moments, their couplings and the gap may be false, and a form with shorter bonds may be more stable.", "The gap in r²SCAN+U+rVV10 may be too narrow, but a U on Mo or W can also open a gap in a crystal that is really a metal."], "on_the_method": {"known_error": "We have no test on magnets or on bands as narrow as its holes', whose masses depend strongly on the functional and the U, and whose real carriers often hop as small polarons."}}, "run_times": {"this_property": ["r²SCAN+U+rVV10 single point with band energies, 6 runs (15 atoms, 108 k-points, spin-polarised): from 20 s (bands at 1 k-point) to 2.5 min (bands at 320 k-points) on 16 vCPUs (Intel Xeon), summing to 6.9 min.", "BoltzTraP2, band interpolation and Boltzmann transport (15 atoms, 20 bands, 395 irreducible k-points): 7 s on 4 vCPUs (Intel Xeon).", "Together these used 1.8 vCPU-hours."]}}